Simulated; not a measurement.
{"formula": "TlNpBr4", "space_group": "C2/c", "property": "orbital make-up of the electronic states", "method": {"name": "r²SCAN+rVV10, with Löwdin's projections of the states", "program": "our DFT code", "known_error": "In our tests on 61 crystals, our DFT code and VASP agreed within 0.05 eV on a centre and 1 point on a share nine times in ten, but another choice of orbitals often changes a share by 10 to 60% of itself, and typically moves a centre by 0.1 eV, or by 0.3 for an early metal's d and 0.7 for a metal's p."}, "notes": ["Our DFT code projects the states on free atoms' orbitals, made orthogonal by Löwdin's method, and our own script averages over energy, so counts and shares are approximate.", "A shell's centre is the mean energy of the middle 80% of its filled states, over all its element's atoms, and its marks are the means around their 10% and 90% points. Its count includes its share of the bonds, so a formally empty shell has one too.", "Energies are from the valence-band top, and states are counted down to −12 eV, or −17 for Tl 6s, Tl 6p, Np 6d and Br 4p. A shell may have gaps between its marks, so its centre is a mean and needn't be a level. Weight in a distant band can pull a mark far out, and the centre too.", "In reality the 5f states of Np are much changed by spin–orbit coupling and by correlation, which are left out, so their figures are only a rough guide.", "The shares of the highest filled and the lowest empty state are means over any states that are degenerate with them. Those within 0.3 eV can differ, since a flatter band nearby can outweigh that state.", "The rest of the states lies in shells that aren't named, such as most elements' outer s, or in no orbital, as between the atoms. Most metals' empty p shells aren't projected on, so their neighbours' counts and shares take in part of that weight.", "The d shell of Np is wide enough to take in part of the neighbours' states, so its weight in the filled states can be too high.", "These states are calculated without spin–orbit coupling, which would split Br 4p and Tl 6p.", "The remaining notes are on the crystal's structure and ground state.", "A partly filled 5f shell has several states in r²SCAN, and a calculation can end in one that is up to 0.1 eV per atom above the lowest, with another gap and another ranking of the magnetic orders.", "The ground state's moments on neptunium are the spins alone, without the orbital moments that spin–orbit coupling brings. The real moments on neptunium, and their order, may be quite different, or they may vanish.", "r²SCAN puts the filled 5f levels of neptunium too high and the empty ones too low, so the real gap may be much wider than r²SCAN's, as it was by 1.5 to 2 eV in our tests of three dioxides.", "With spin–orbit coupling a gap in r²SCAN+rVV10 is usually too narrow, so it needn't be nearer the real one than the gap without.", "r²SCAN+rVV10 can choose the wrong magnetic order, or give one to a crystal that really has none."], "caution": "The crystal's structure or ground state is in some doubt; see the notes after the results.", "values": {"filled_shells": {"Tl 6s": {"electrons_per_atom": 2.0, "centre_eV": -4.55, "lower_mark_eV": -5.7, "upper_mark_eV": -1.6}, "Tl 6p": {"electrons_per_atom": 0.8, "centre_eV": null, "lower_mark_eV": null, "upper_mark_eV": -2.4}, "Np 6d": {"electrons_per_atom": 1.7, "centre_eV": null, "lower_mark_eV": null, "upper_mark_eV": -2.4}, "Np 5f": {"electrons_per_atom": 4.2, "centre_eV": -0.38, "lower_mark_eV": -1.8, "upper_mark_eV": -0.1}, "Br 4p": {"electrons_per_atom": 5.3, "centre_eV": -3.06, "lower_mark_eV": -4.4, "upper_mark_eV": -2.0}}, "shares_within_0.3_eV_of_the_valence_band_top_percent": {"Np 5f": 89, "Br 4p": 10, "the rest": 1}, "shares_within_0.3_eV_of_the_conduction_band_bottom_percent": {"Np 5f": 91, "Np 6d": 4, "Br 4p": 3, "the rest": 2}, "shares_of_the_highest_filled_state_percent": {"Np 5f": 84, "Br 4p": 15, "the rest": 1}, "shares_of_the_lowest_empty_state_percent": {"Np 5f": 96, "Br 4p": 2, "the rest": 2}, "other_spins_edge_below_the_valence_band_top_eV": 1.38, "other_spins_edge_above_the_conduction_band_bottom_eV": 0.76, "top_and_bottom_have_opposite_spins": false}, "structure": {"cell": {"a": 17.895, "b": 4.473, "c": 11.903, "beta": 114.7}, "sites": [["Tl", "4e", 0, 0.2414, 0.25], ["Np", "4c", 0.25, 0.25, 0], ["Br", "8f", 0.0838, 0.2603, 0.9728], ["Br", "8f", 0.2026, 0.2499, 0.3244]], "relaxed_in": "r²SCAN+rVV10", "starting_structure": "a calculated one from the Alexandria database"}, "ground_state": {"method": "r²SCAN+rVV10", "program": "our DFT code", "energy_above_hull_meV_per_atom": 95, "magnetic_order": "ferromagnetic", "kind_of_order_is_decided_in_this_method": false}, "notes_on_the_results": {"notes": ["Part of Tl 6p lies far down, among the s bands, which pull its lower mark down to −14.9 eV, and can pull its centre too, which comes out at −4.95 eV, so neither is given as a value.", "Part of Np 6d lies far down, among the s bands, which pull its lower mark down to −15.3 eV, and can pull its centre too, which comes out at −5.13 eV, so neither is given as a value.", "The remaining notes are on the crystal's structure and ground state.", "The magnetic order is undecided, since the lowest states are too close to rank with confidence."]}, "run_times": {"this_property": ["Our DFT code, r²SCAN+rVV10 single point with density of states (12 atoms, 6×6×6 k-mesh, 13×13×13 k-mesh for the density of states, spin-polarised): 7.4 min on 16 vCPUs (Intel Xeon)."]}}